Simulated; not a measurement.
{"formula": "CaO", "space_group": "Fm-3m", "property": "relaxed structure and ground state", "method": {"name": "r²SCANh", "program": "dft", "in_general": "The crystal is relaxed with density functional theory in a plane-wave PAW code, using r²SCANh, a hybrid of r²SCAN with a tenth of exact exchange, with spin. DFT starts from a learned potential's guess (PET-MAD or PET-OMat) where that lies near the starting structure, and from the starting structure too where the guess goes far. A few collinear magnetic orders are tried wherever a moment survives, and the relaxation keeps the starting symmetry unless such an order lowers it. All this is at 0 K, for perfectly ordered crystals, without zero-point energy, spin–orbit coupling, a Hubbard U or long-range dispersion forces. Here r²SCAN relaxes each crystal first and searches its magnetic orders. r²SCANh then relaxes it again on a coarser k-mesh, and its energy is corrected to the usual mesh by the change that r²SCAN shows between the two. That leaves an error of about 2 meV per atom in an insulator, and up to 20 in a metal. Where both functionals give a crystal no moments and a gap of over 0.15 eV, and r²SCAN shows that the coarser mesh displaces its structure, that is corrected in the same way."}, "values": {"volume_Å3_per_atom": 13.73, "density_g_per_cm3": 3.39, "formation_energy_eV_per_atom": -3.217, "band_gap_eV": 5.08, "least_direct_gap_eV": 5.48, "magnetic_order": "none"}, "structure": {"cell": {"a": 4.789}, "sites": [["Ca", "4a", 0, 0, 0], ["O", "4b", 0.5, 0.5, 0.5]], "relaxed_in": "r²SCANh", "starting_structure": "a measured one from the Crystallography Open Database", "before_relaxation": {"space_group": "Fm-3m", "cell": {"a": 4.811}, "sites": [["Ca", "4a", 0, 0, 0], ["O", "4b", 0.5, 0.5, 0.5]]}}, "measured": ["Measured at 300 K: a = 4.811 Å (Fiquet et al., Physics and Chemistry of Minerals, 1999; COD 9006712). The relaxed volume is 1.4% smaller."], "notes_on_the_results": {"notes": ["Relaxed CaO: space group Fm-3m, 2 atoms in the primitive cell, 13.73 Å³ per atom, 3.39 g/cm³", "Neighbours: Ca has 6 O at 2.39 Å [CaO₆ octahedron]. O has 6 Ca at 2.39 Å. The shortest Ca–Ca distance is 3.39 Å.", "Formation energy: −3.217 eV per atom, from fcc Ca (space group Fm-3m) and O₂ molecules.", "Magnetism: no moments.", "r²SCAN had relaxed the crystal to 13.78 Å³ per atom.", "Band gap (r²SCANh): 5.08 eV, indirect, from Γ to X. The least direct gap is 5.48 eV, at X. On this structure r²SCAN's gap is 4.20 eV, and its least direct gap is 4.57 eV."]}, "run_times": {"this_calculation": ["r²SCAN single point, 4 runs (2 atoms): from 1 s (11×11×11 k-mesh) to 3 s (5×5×5 k-mesh) on 4 vCPUs (Intel Xeon), summing to 7 s.", "r²SCAN relaxation (2 atoms, 7×7×7 k-mesh, 4 steps): 6 s on 4 vCPUs (Intel Xeon).", "r²SCANh relaxation (2 atoms, 5×5×5 k-mesh, 5 steps): 6 s on 16 vCPUs (Intel Xeon).", "r²SCAN single point with band energies, 2 runs (2 atoms, 7×7×7 k-mesh): 1 s (bands at 5 k-points) and 3 s (bands at 73 k-points) on 4 vCPUs (Intel Xeon).", "r²SCANh single point (2 atoms, 6×6×6 k-mesh): 2 s on 16 vCPUs (Intel Xeon).", "Together these used 3.3 vCPU-minutes."]}}